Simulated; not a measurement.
{"formula": "C11H11N5O7", "space_group": "P-1", "property": "orbital make-up of the electronic states", "method": {"name": "r²SCAN+rVV10, with Löwdin's projections of the states", "program": "our DFT code", "known_error": "In our tests on 61 crystals, our DFT code and VASP agreed within 0.05 eV on a centre and 1 point on a share nine times in ten, but another choice of orbitals often changes a share by 10 to 60% of itself, and typically moves a centre by 0.1 eV, or by 0.3 for an early metal's d and 0.7 for a metal's p."}, "notes": ["Our DFT code projects the states on free atoms' orbitals, made orthogonal by Löwdin's method, and our own script averages over energy, so counts and shares are approximate.", "A shell's centre is the mean energy of the middle 80% of its filled states, over all its element's atoms, and its marks are the means around their 10% and 90% points. Its count includes its share of the bonds, so a formally empty shell has one too.", "What a shell has below the lowest energy that is counted, as in the 2s bands of N, O and F, is left out, so its count can be short.", "Energies are from the valence-band top, and states are counted down to −12 eV. A shell may have gaps between its marks, so its centre is a mean and needn't be a level. Weight in a distant band can pull a mark far out, and the centre too.", "The shares of the highest filled and the lowest empty state are means over any states that are degenerate with them. Those within 0.3 eV can differ, since a flatter band nearby can outweigh that state.", "The rest of the states lies in shells that aren't named, such as most elements' outer s, or in no orbital, as between the atoms."], "caution": "The crystal's structure or ground state is in some doubt; see the notes after the results.", "values": {"filled_shells": {"C 2p": {"electrons_per_atom": 2.6, "centre_eV": -5.35, "lower_mark_eV": -9.2, "upper_mark_eV": -1.3}, "H 1s": {"electrons_per_atom": 0.6, "centre_eV": -5.92, "lower_mark_eV": -9.4, "upper_mark_eV": -3.7}, "O 2p": {"electrons_per_atom": 4.4, "centre_eV": -3.55, "lower_mark_eV": -8.3, "upper_mark_eV": -1.0}, "N 2p": {"electrons_per_atom": 2.3, "centre_eV": -7.09, "lower_mark_eV": -9.5, "upper_mark_eV": -2.8}}, "shares_within_0.3_eV_of_the_valence_band_top_percent": {"C 2p": 48, "O 2p": 48, "N 2p": 2, "the rest": 2}, "shares_within_0.3_eV_of_the_conduction_band_bottom_percent": {"O 2p": 40, "C 2p": 34, "N 2p": 23, "the rest": 3}, "shares_of_the_highest_filled_state_percent": {"C 2p": 52, "O 2p": 43, "N 2p": 3, "the rest": 2}, "shares_of_the_lowest_empty_state_percent": {"O 2p": 40, "C 2p": 37, "N 2p": 21, "the rest": 2}}, "structure": {"cell": {"a": 6.921, "b": 9.456, "c": 10.212, "alpha": 79.78, "beta": 81.69, "gamma": 85.36}, "sites": [["C", "2i", 0.0343, 0.4469, 0.3627], ["C", "2i", 0.0607, 0.2809, 0.1986], ["C", "2i", 0.1271, 0.1651, 0.9962], ["C", "2i", 0.2012, 0.4866, 0.1237], ["C", "2i", 0.2287, 0.4075, 0.0226], ["C", "2i", 0.2379, 0.9619, 0.4628], ["C", "2i", 0.2754, 0.0951, 0.5077], ["C", "2i", 0.3352, 0.955, 0.3259], ["C", "2i", 0.3927, 0.1981, 0.4313], ["C", "2i", 0.4463, 0.0607, 0.2489], ["C", "2i", 0.4764, 0.1812, 0.3028], ["H", "2i", 0.0071, 0.1914, 0.9361], ["H", "2i", 0.0154, 0.805, 0.7347], ["H", "2i", 0.0474, 0.6391, 0.5738], ["H", "2i", 0.0571, 0.4538, 0.6501], ["H", "2i", 0.1021, 0.0654, 0.0663], ["H", "2i", 0.1633, 0.4654, 0.4056], ["H", "2i", 0.2637, 0.1544, 0.9303], ["H", "2i", 0.2472, 0.5916, 0.1285], ["H", "2i", 0.2996, 0.432, 0.9208], ["H", "2i", 0.4227, 0.2908, 0.472], ["H", "2i", 0.5137, 0.0497, 0.1485], ["O", "2i", 0.0997, 0.0317, 0.7183], ["O", "2i", 0.1361, 0.867, 0.5299], ["O", "2i", 0.2249, 0.2396, 0.6696], ["O", "2i", 0.2848, 0.7146, 0.3407], ["O", "2i", 0.3431, 0.8422, 0.1426], ["O", "2i", 0.324, 0.73, 0.8877], ["O", "2i", 0.3814, 0.6024, 0.7275], ["N", "2i", 0.0964, 0.4052, 0.2319], ["N", "2i", 0.1409, 0.2799, 0.0718], ["N", "2i", 0.194, 0.1234, 0.6393], ["N", "2i", 0.319, 0.829, 0.2665], ["N", "2i", 0.4022, 0.7103, 0.7755]], "relaxed_in": "r²SCAN+rVV10", "starting_structure": "a measured one from the Crystallography Open Database"}, "ground_state": {"method": "r²SCAN+rVV10", "program": "our DFT code", "energy_above_hull_meV_per_atom": 494, "magnetic_order": "none"}, "notes_on_the_results": {"notes": ["The remaining notes are on the crystal's structure and ground state.", "Its volume ends 6% smaller than in the measured structure from which it began. The calculation leaves out thermal and zero-point expansion.", "In our tests on crystals of molecules, so narrow a gap in r²SCAN+rVV10 was typically 25 to 40% narrower than HSE06's, which may itself be too narrow."]}, "run_times": {"this_property": ["Our DFT code, r²SCAN+rVV10 single point with density of states (68 atoms, 36 k-points, 288-point k-mesh for the density of states): 3.0 min on 16 vCPUs (Intel Xeon)."]}}